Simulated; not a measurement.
{"formula": "Ti2Ru3As2", "space_group": "R3m", "property": "point defect", "of": {"defect": "Se on As's site", "site": ["As", "3a", 0, 0, 0.7403]}, "method": {"name": "r²SCAN supercell at one k-point, searched from several starting structures in PBEsol, corrected for its size, and set against HSE06's band edges", "program": "VASP 6.6.1, with our DFT code for the band edges and the permittivity, and pydefect 0.10.1 for the correction"}, "notes": ["Charges from +1 to −1 were calculated, in a supercell of 77 atoms whose images lie 11.1 Å apart. There, at one mean-value k-point, away from Γ, VASP relaxed eleven defect structures with PBEsol, and then, with r²SCAN, the best at each charge that the defect held. A relaxation stops, often at its first step in the second functional, once it is predicted to gain under 4 meV more in the first or 8 meV in the second, and that gain is counted. One that runs out of steps may have up to 50 meV left. The size correction (after Kumagai and Oba) uses a static permittivity of 49 to 54 by axis. Of two sites it is on the one that is lowest at a charge of +1, by 0.40 eV in PBEsol. Its other charges were started only there, and on another site its levels may differ.", "Only the nearest neighbours are listed, so longer bonds may be left out."], "caution": "Some of these results are doubtful; see the notes after them.", "values": {"host_band_gap_eV": 0.89, "stable_charges": [1, 0], "further_charges_may_be_stable": true, "transition_levels": [{"charges": "+1/0", "above_valence_band_eV": 0.89, "below_conduction_band_eV": 0.0, "kind": "shallow donor"}], "formation_energy_with_fermi_level_at_valence_band_top_eV": {"+1": 1.04, "0": 1.92}, "formation_energy_with_fermi_level_in_mid_gap_eV": 1.48, "growth_for_these_energies": {"favours_the_defect": "most", "chemical_potentials_from_elements_at_0_K_eV": {"Se": -1.15, "As": -0.8}, "in_equilibrium_with": ["the phases into which the crystal would decompose, in its place", "elemental Ru", "solid TiRu from the Materials Project", "solid Ti₅Ru₆As₆ from our own calculations", "solid Ti₅Se₈ (structure by analogy)"]}}, "structure": {"cell": {"a": 4.211, "c": 20.565}, "sites": [["Ti", "3a", 0, 0, 0], ["Ti", "3a", 0, 0, 0.4889], ["Ru", "3a", 0, 0, 0.1227], ["Ru", "3a", 0, 0, 0.6173], ["Ru", "3a", 0, 0, 0.8719], ["As", "3a", 0, 0, 0.2523], ["As", "3a", 0, 0, 0.7403]], "relaxed_in": "r²SCAN", "starting_structure": "a calculated one from the Open Quantum Materials Database"}, "ground_state": {"method": "r²SCAN", "program": "our DFT code", "energy_above_hull_meV_per_atom": 29, "magnetic_order": "none"}, "notes_on_the_results": {"notes": ["Aligned by the mean electrostatic potential, HSE06's valence-band top lies 0.17 eV below r²SCAN's, and its conduction-band bottom 0.15 eV above r²SCAN's, whose gap is 0.56 eV with the supercell's settings. Unless it is said below, a deep level stays put while those edges move, so its depth changes by that edge's shift.", "The level (+1/0) is shallow: no deeper state of its electron was found by a search that began in PBEsol, and a hydrogen-like model with a calculated band mass of 0.66 free-electron masses binds it by under 0.01 eV.", "At a charge of +1, it has 5 Ru at 2.50 to 2.79 Å and 6 Ti at 2.86 to 3.00 Å, where As had 5 Ru at 2.53 to 2.71 Å and 6 Ti at 2.86 to 2.96 Å.", "These energies put the crystal 29 meV per atom above its competing phases of other formulas, which is within the functional's error, so it is taken as level with them, which narrows the chemical potentials' range or fixes them.", "This method can miss carriers that trap themselves on low-spin Co in its oxides, so it may miss one on Ru here, and a shallow level may in truth be deep. At a charge of −1 the extra electrons spread widely from each of the search's usual starting structures that settled in PBEsol, whose conduction band lies too low. So four distorted starting structures were relaxed again at a k-point where that band lies 0.10 eV higher. None gave a settled structure with those electrons localised in the gap. A DX centre isn't ruled out.", "With the Fermi level at the valence-band top, the formation energy is 2.96 eV at a charge of −1. By these runs that charge is never stable, and in a larger cell the defect may not keep it.", "The remaining notes are on the crystal's structure and ground state.", "At its size, the gap in r²SCAN is typically 20 to 40% too narrow, by our tests, and can be under half the real one."], "on_the_method": {"known_error": "Twenty donors' levels were 0.15 eV from measured ones on average, but the seven deeper than 0.1 eV were 0.4 off and the worst 1.4; formation energies were 0.5 eV off for Schottky and Frenkel pairs, nearly all in halides, and a like calculation of neutral oxygen vacancies was 0.8 eV off."}}, "run_times": {"this_property": ["Our DFT code, r²SCAN single point (7 atoms, 108 k-points): 7 s on 4 vCPUs (Intel Xeon).", "Our DFT code, HSE06 single point with band energies (7 atoms, 196 k-points, bands at 2 k-points): 60 s on 16 vCPUs (Intel Xeon).", "Our DFT code, r²SCAN single point with band energies (7 atoms, 196 k-points, bands at 4 k-points): 10 s on 4 vCPUs (Intel Xeon).", "Our DFT code, r²SCAN DFPT Γ-point phonons, permittivity and Born charges with their ground state (7 atoms, 392 k-points, further k-points of its own for the field's response): 32 s on 16 vCPUs (AMD EPYC).", "pydefect, finite-size charge corrections, 11 runs: 2 to 3 s each on 4 vCPUs (AMD EPYC), summing to 28 s.", "Its runs, timed or not, include those on the perfect crystal, and any on an element, but not those behind its hull of competing phases."]}}